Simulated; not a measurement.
{"formula": "C24H46Cl2P2Pt", "space_group": "P-1", "property": "effective masses", "method": {"name": "r²SCAN+rVV10 without spin–orbit coupling or phonons, as the bare bands' conductivity masses, averaged over each edge's carriers at 300 K", "program": "The DFT code and BoltzTraP2 26.3.1"}, "notes": ["A carrier's mass is the harmonic mean over directions.", "The distance to the next band is the least at one k-point, among the states within 0.1 eV of the edge.", "A density-of-states mass gives the effective density of states at 300 K, and can lie under the conductivity mass where a band isn't parabolic.", "Spin–orbit coupling on its heavy atoms can change the masses markedly.", "Values are capped at 50 mₑ. A heavier mass is only rough, and the interpolation's noise can make it far too light.", "Coordinates of k are in the reciprocal axes of the conventional cell.", "The remaining notes are on the crystal's structure and ground state.", "In a crystal of molecules, the gap in r²SCAN+rVV10 was typically 35 to 45% narrower than by G₀W₀ in our tests.", "With spin–orbit coupling a gap in r²SCAN+rVV10 is usually too narrow, so it needn't be nearer the real one than the gap without."], "values": {"electron_mass_mₑ": 23, "electron_masses_by_direction_mₑ": {"at 7° from the normal to the ac plane": 11, "at 7° from a": 26, "normal to the ab plane": "over 50"}, "electron_density_of_states_mass_mₑ": 13, "effective_density_of_conduction_states_at_300_K_per_cm3": 1.2e+21, "conduction_bottom_at": "near k = (0.2, −0.17, 0.21)", "distance_to_the_next_conduction_band_eV": 0.98, "hole_mass_mₑ": "over 50", "hole_masses_by_direction_mₑ": {"at 8° from b": "over 50", "at 13° from the normal to the bc plane": "over 50", "at 12° from c": "over 50"}, "hole_density_of_states_mass_mₑ": 22, "effective_density_of_valence_states_at_300_K_per_cm3": 2.7e+21, "valence_top_at": "Γ", "distance_to_the_next_valence_band_eV": 0.31}, "structure": {"cell": {"a": 8.15, "b": 9.147, "c": 9.2, "alpha": 85.64, "beta": 65.56, "gamma": 87.02}, "sites": [["Pt", "1a", 0, 0, 0], ["C", "2i", 0.0086, 0.3428, 0.8024], ["C", "2i", 0.0193, 0.7876, 0.4273], ["C", "2i", 0.104, 0.2657, 0.6451], ["C", "2i", 0.0958, 0.5145, 0.2064], ["C", "2i", 0.1849, 0.8711, 0.3094], ["C", "2i", 0.2509, 0.6889, 0.8676], ["C", "2i", 0.257, 0.5275, 0.2494], ["C", "2i", 0.2956, 0.8028, 0.1479], ["C", "2i", 0.3384, 0.7821, 0.7105], ["C", "2i", 0.3853, 0.6529, 0.1602], ["C", "2i", 0.4089, 0.6803, 0.5727], ["C", "2i", 0.4881, 0.8767, 0.7085], ["P", "2i", 0.1423, 0.7896, 0.0493], ["H", "2i", 0.0017, 0.4365, 0.2937], ["H", "2i", 0.0602, 0.1404, 0.4771], ["H", "2i", 0.0613, 0.6949, 0.4867], ["H", "2i", 0.1113, 0.3667, 0.8446], ["H", "2i", 0.1428, 0.9813, 0.2821], ["H", "2i", 0.1417, 0.4633, 0.0919], ["H", "2i", 0.1416, 0.6266, 0.8639], ["H", "2i", 0.1815, 0.1722, 0.6683], ["H", "2i", 0.2025, 0.3402, 0.5574], ["H", "2i", 0.2088, 0.5373, 0.378], ["H", "2i", 0.2329, 0.8551, 0.6981], ["H", "2i", 0.2758, 0.8849, 0.3675], ["H", "2i", 0.3, 0.6185, 0.5683], ["H", "2i", 0.3332, 0.4234, 0.2257], ["H", "2i", 0.3492, 0.6086, 0.8802], ["H", "2i", 0.4018, 0.8794, 0.076], ["H", "2i", 0.4087, 0.1898, 0.2682], ["H", "2i", 0.4358, 0.9589, 0.7979], ["H", "2i", 0.4739, 0.6226, 0.0391], ["H", "2i", 0.4759, 0.7414, 0.4576], ["H", "2i", 0.4761, 0.6674, 0.2184], ["H", "2i", 0.445, 0.0655, 0.4087], ["H", "2i", 0.5069, 0.6007, 0.587], ["Cl", "2i", 0.2073, 0.1526, 0.0214]], "relaxed_in": "r²SCAN+rVV10", "starting_structure": "a measured one from the Crystallography Open Database"}, "ground_state": {"method": "r²SCAN+rVV10", "program": "dft", "energy_above_hull_meV_per_atom": 54, "magnetic_order": "none"}, "notes_on_the_results": {"notes": ["Electrons, whose edge lies at a point near k = (0.2, −0.17, 0.21): 11.4 mₑ at 7° from the normal to the ac plane, 26.2 at 7° from a and 370 normal to the ab plane, with a harmonic mean of 23.3. Their density-of-states mass, with all bands and valleys, is 13.4 mₑ. At the edge's own wavevector, the next band lies 1.14 eV higher. Among the states within 0.1 eV of the edge, that vertical distance falls to about 0.98 eV.", "The valence band comes within 0.02 eV of its top at a point near k = (0.2, −0.17, 0.21) too.", "Holes, whose edge lies at Γ: 430 mₑ at 8° from b, 3000 at 13° from the normal to the bc plane and 4100 at 12° from c, with a harmonic mean of 1000. Their band comes within 0.02 eV of that edge at a point near k = (0.2, −0.17, 0.21), where the gap counts as direct. Their density-of-states mass, with all bands and valleys, is 22.5 mₑ. At the edge's own wavevector, the next band lies 0.35 eV lower. Among the states within 0.1 eV of the edge, that vertical distance falls to about 0.31 eV."], "on_the_method": {"known_error": "We have no test on crystals of molecules or on bands as narrow as its electrons' and holes', whose masses depend strongly on the functional, and whose real carriers often hop as small polarons."}}, "run_times": {"this_property": ["r²SCAN+rVV10 single point with band energies, 5 runs (75 atoms, 3×3×3 k-mesh): from 14 s (bands at 2 k-points) to 2.8 min (bands at 320 k-points) on 16 vCPUs (Intel Xeon), summing to 5.9 min.", "BoltzTraP2, band interpolation and Boltzmann transport (75 atoms, 3 bands, 61 irreducible k-points): 3 s on 4 vCPUs (AMD EPYC).", "Together these used 95 vCPU-minutes."]}}